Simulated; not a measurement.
{"series": "Core levels of the products of the adsorption of O3 on α-cristobalite SiO₂(101)", "what_changes": "how the surface is ended", "about": "These values are gathered from the members' own records, and the series may have further members that aren't given here. A pair of members is compared in the methods that have both. The methods disagree on it if two put it in opposite orders, each by more than any stated margin, and it's otherwise too close to tell if one is within that margin. Signs are counted likewise. A percentage is null where the mean size is within the margin. Agreement between methods doesn't show that they're right.", "quantities": [{"quantity": "O 1s binding energy from the clean face's vacuum level, in eV", "methods_and_checks": ["Plane-wave PAW DFT in VASP 6.6.1, as the difference of total energies with and without a core hole, corrected on a surface for the hole's periodic images. Each functional takes the same structure, which r²SCAN+rVV10 in our DFT code relaxed, mostly from a learned potential's proposal. Each element's binding energies are tied to one measured line, so the functionals' agreement on their size shows little, and it's their changes between members that test them. The runs have a frozen core, and on our test molecules r²SCAN's 2p shifts of Al, Si, P and S were on average 6 to 7% larger than all-electron PySCF's, by up to 0.6 eV, and some metals' were off by as large a share or more. A small shift whose initial- and final-state parts nearly cancel can be off by a larger one. A member with unlike atoms of an element gives the sort that its note names. Unless the quantity names an element, that atom can be of another element from one member to the next, as the one that binds comes first. Outside metals each face has its own zero, its vacuum level, so a change of binding energy between faces includes that of their potentials, and spectra wouldn't show it as it stands. Members can differ in their site and coverage, and their own records have the known errors."], "members": [{"member": "α-cristobalite SiO₂(101) with 4.9 Si–CH₃ per nm²", "note": "1s of O in O3, bonded to O, and to Si of the surface; its own record has a doubt; its sort is unchecked against measurements. Its energy was slow to settle, probably as electrons drifted into a level that the hole pulls down, so every functional's value may include some or all of that transfer.", "HSE06": 538.01, "PBEsol": 537.83}, {"member": "α-cristobalite SiO₂(101) with 4.9 Cl per nm²", "note": "1s of O in O3, bonded to O, and to Si of the surface; its own record has a doubt; its sort is unchecked against measurements. Its energy was slow to settle, probably as electrons drifted into a level that the hole pulls down, so every functional's value may include some or all of that transfer.", "HSE06": 538.49, "PBEsol": 538.29}, {"member": "α-cristobalite SiO₂(101) with 4.9 Si–H per nm²", "note": "1s of O in OH, bonded to H, and to Si of the surface; its sort is unchecked against measurements", "r²SCAN": 538.73, "HSE06": 538.67, "PBEsol": 538.68}, {"member": "α-cristobalite SiO₂(101) with 4.9 NH₂ per nm²", "note": "1s of O in O2, bonded to O, and to Si of the surface; its sort is unchecked against measurements", "r²SCAN": 537.15, "HSE06": 537.13, "PBEsol": 537.23}, {"member": "α-cristobalite SiO₂(101) with 2.4 OSiMe₃ and 2.4 OH per nm²", "note": "1s of O in O3, bonded to O, and to C of the surface; its own record has a doubt; its sort is unchecked against measurements. Its energy was slow to settle, probably as electrons drifted into a level that the hole pulls down, so every functional's value may include some or all of that transfer.", "r²SCAN": 539.02, "HSE06": 539.1, "PBEsol": 539.05}]}, {"quantity": "shift from free O3's O bonded to O, in eV", "methods_and_checks": ["Plane-wave PAW DFT in VASP 6.6.1, as the difference of total energies with and without a core hole, corrected on a surface for the hole's periodic images. Each functional takes the same structure, which r²SCAN+rVV10 in our DFT code relaxed, mostly from a learned potential's proposal. Each element's binding energies are tied to one measured line, so the functionals' agreement on their size shows little, and it's their changes between members that test them. The runs have a frozen core, and on our test molecules r²SCAN's 2p shifts of Al, Si, P and S were on average 6 to 7% larger than all-electron PySCF's, by up to 0.6 eV, and some metals' were off by as large a share or more. A small shift whose initial- and final-state parts nearly cancel can be off by a larger one. A member with unlike atoms of an element gives the sort that its note names. Unless the quantity names an element, that atom can be of another element from one member to the next, as the one that binds comes first. Outside metals each face has its own zero, its vacuum level, so a change of binding energy between faces includes that of their potentials, and spectra wouldn't show it as it stands. Members can differ in their site and coverage, and their own records have the known errors."], "members": [{"member": "α-cristobalite SiO₂(101) with 4.9 Si–CH₃ per nm²", "note": "1s of O in O3, bonded to O, and to Si of the surface; counted from free O3's O bonded to O; its own record has a doubt; its sort is unchecked against measurements. Its energy was slow to settle, probably as electrons drifted into a level that the hole pulls down, so every functional's value may include some or all of that transfer.", "r²SCAN": -3.87, "HSE06": -3.74, "PBEsol": -3.94}, {"member": "α-cristobalite SiO₂(101) with 4.9 Cl per nm²", "note": "1s of O in O3, bonded to O, and to Si of the surface; counted from free O3's O bonded to O; its own record has a doubt; its sort is unchecked against measurements. Its energy was slow to settle, probably as electrons drifted into a level that the hole pulls down, so every functional's value may include some or all of that transfer.", "r²SCAN": -3.38, "HSE06": -3.26, "PBEsol": -3.48}, {"member": "α-cristobalite SiO₂(101) with 4.9 Si–H per nm²", "note": "1s of O in OH, bonded to H, and to Si of the surface; counted from free O3's O bonded to O; its sort is unchecked against measurements", "r²SCAN": -3.02, "HSE06": -3.09, "PBEsol": -3.1}, {"member": "α-cristobalite SiO₂(101) with 4.9 NH₂ per nm²", "note": "1s of O in O2, bonded to O, and to Si of the surface; counted from free O3's O bonded to O; its sort is unchecked against measurements", "r²SCAN": -4.6, "HSE06": -4.63, "PBEsol": -4.55}, {"member": "α-cristobalite SiO₂(101) with 2.4 OSiMe₃ and 2.4 OH per nm²", "note": "1s of O in O3, bonded to O, and to C of the surface; counted from free O3's O bonded to O; its own record has a doubt; its sort is unchecked against measurements. Its energy was slow to settle, probably as electrons drifted into a level that the hole pulls down, so every functional's value may include some or all of that transfer.", "r²SCAN": -2.73, "HSE06": -2.66, "PBEsol": -2.72}], "agreement": {"margin": 0.1, "all methods": {"on_each_member's_sign": {"agree": 5, "disagree": 0}, "on_each_pair's_order": {"agree": 10, "disagree": 0}}, "HSE06 against r²SCAN": {"on_each_member's_sign": {"agree": 5, "disagree": 0}, "on_each_pair's_order": {"agree": 10, "disagree": 0}, "mean_difference": 0.044, "mean_absolute_difference_as_percent_of_the_mean_size": 2.4, "mean_absolute_difference_in_changes_between_members_as_percent_of_their_mean_size": 12.0}, "PBEsol against r²SCAN": {"on_each_member's_sign": {"agree": 5, "disagree": 0}, "on_each_pair's_order": {"agree": 10, "disagree": 0}, "mean_difference": -0.038, "mean_absolute_difference_as_percent_of_the_mean_size": 1.8, "mean_absolute_difference_in_changes_between_members_as_percent_of_their_mean_size": 8.5}}}, {"quantity": "shift from free O3's O bonded to 2 O, in eV", "methods_and_checks": ["Plane-wave PAW DFT in VASP 6.6.1, as the difference of total energies with and without a core hole, corrected on a surface for the hole's periodic images. Each functional takes the same structure, which r²SCAN+rVV10 in our DFT code relaxed, mostly from a learned potential's proposal. Each element's binding energies are tied to one measured line, so the functionals' agreement on their size shows little, and it's their changes between members that test them. The runs have a frozen core, and on our test molecules r²SCAN's 2p shifts of Al, Si, P and S were on average 6 to 7% larger than all-electron PySCF's, by up to 0.6 eV, and some metals' were off by as large a share or more. A small shift whose initial- and final-state parts nearly cancel can be off by a larger one. A member with unlike atoms of an element gives the sort that its note names. Unless the quantity names an element, that atom can be of another element from one member to the next, as the one that binds comes first. Outside metals each face has its own zero, its vacuum level, so a change of binding energy between faces includes that of their potentials, and spectra wouldn't show it as it stands. Members can differ in their site and coverage, and their own records have the known errors."], "members": [{"member": "α-cristobalite SiO₂(101) with 4.9 Si–CH₃ per nm²", "note": "1s of O in O3, bonded to 2 O; counted from free O3's O bonded to 2 O; its own record has a doubt; its sort is unchecked against measurements. Its energy was slow to settle, probably as electrons drifted into a level that the hole pulls down, so every functional's value may include some or all of that transfer.", "r²SCAN": -7.29, "HSE06": -7.36, "PBEsol": -7.26}, {"member": "α-cristobalite SiO₂(101) with 4.9 Cl per nm²", "note": "1s of O in O3, bonded to 2 O; counted from free O3's O bonded to 2 O; its own record has a doubt; its sort is unchecked against measurements. Its energy was slow to settle, probably as electrons drifted into a level that the hole pulls down, so every functional's value may include some or all of that transfer.", "r²SCAN": -5.55, "HSE06": -5.64, "PBEsol": -5.58}, {"member": "α-cristobalite SiO₂(101) with 2.4 OSiMe₃ and 2.4 OH per nm²", "note": "1s of O in O3, bonded to 2 O; counted from free O3's O bonded to 2 O; its own record has a doubt; its sort is unchecked against measurements. Its energy was slow to settle, probably as electrons drifted into a level that the hole pulls down, so every functional's value may include some or all of that transfer.", "r²SCAN": -7.46, "HSE06": -7.53, "PBEsol": -7.41}], "agreement": {"margin": 0.1, "all methods": {"on_each_member's_sign": {"agree": 3, "disagree": 0}, "on_each_pair's_order": {"agree": 3, "disagree": 0}}, "HSE06 against r²SCAN": {"on_each_member's_sign": {"agree": 3, "disagree": 0}, "on_each_pair's_order": {"agree": 3, "disagree": 0}, "mean_difference": -0.0767, "mean_absolute_difference_as_percent_of_the_mean_size": 1.1, "mean_absolute_difference_in_changes_between_members_as_percent_of_their_mean_size": 1.0}, "PBEsol against r²SCAN": {"on_each_member's_sign": {"agree": 3, "disagree": 0}, "on_each_pair's_order": {"agree": 3, "disagree": 0}, "mean_difference": 0.0167, "mean_absolute_difference_as_percent_of_the_mean_size": 0.5, "mean_absolute_difference_in_changes_between_members_as_percent_of_their_mean_size": 4.2}}}, {"quantity": "shift from the substrate's own line, of a surface atom that the species has changed, in eV", "methods_and_checks": ["Plane-wave PAW DFT in VASP 6.6.1, as the difference of total energies with and without a core hole, corrected on a surface for the hole's periodic images. Each functional takes the same structure, which r²SCAN+rVV10 in our DFT code relaxed, mostly from a learned potential's proposal. Each element's binding energies are tied to one measured line, so the functionals' agreement on their size shows little, and it's their changes between members that test them. The runs have a frozen core, and on our test molecules r²SCAN's 2p shifts of Al, Si, P and S were on average 6 to 7% larger than all-electron PySCF's, by up to 0.6 eV, and some metals' were off by as large a share or more. A small shift whose initial- and final-state parts nearly cancel can be off by a larger one. A member with unlike atoms of an element gives the sort that its note names. Unless the quantity names an element, that atom can be of another element from one member to the next, as the one that binds comes first. Outside metals each face has its own zero, its vacuum level, so a change of binding energy between faces includes that of their potentials, and spectra wouldn't show it as it stands. Members can differ in their site and coverage, and their own records have the known errors."], "members": [{"member": "α-cristobalite SiO₂(101) with 4.9 Si–CH₃ per nm²", "note": "2p3/2 of surface Si bonded to 3 O, and to O of the species; its sort is unchecked against measurements", "r²SCAN": 0.22, "HSE06": 0.27, "PBEsol": 0.21}, {"member": "α-cristobalite SiO₂(101) with 4.9 Cl per nm²", "note": "2p3/2 of surface Si bonded to 3 O, and to O of the species; its sort is unchecked against measurements", "r²SCAN": -0.07, "HSE06": -0.04, "PBEsol": -0.09}, {"member": "α-cristobalite SiO₂(101) with 4.9 Si–H per nm²", "note": "2p3/2 of surface Si bonded to 3 O, and to O of the species; its sort is unchecked against measurements", "r²SCAN": -0.09, "HSE06": -0.06, "PBEsol": -0.08}, {"member": "α-cristobalite SiO₂(101) with 4.9 NH₂ per nm²", "note": "2p3/2 of surface Si bonded to 3 O, and to O of the species; its sort is unchecked against measurements", "r²SCAN": 0.07, "HSE06": 0.08, "PBEsol": 0.08}, {"member": "α-cristobalite SiO₂(101) with 2.4 OSiMe₃ and 2.4 OH per nm²", "note": "2p3/2 of surface Si bonded to O and 2 C, and to O of the species; its sort is unchecked against measurements", "r²SCAN": -1.34, "HSE06": -1.31, "PBEsol": -1.21}], "agreement": {"margin": 0.1, "all methods": {"on_each_member's_sign": {"agree": 2, "disagree": 0, "too_close_to_tell": 3}, "on_each_pair's_order": {"agree": 9, "disagree": 0, "too_close_to_tell": 1}}, "HSE06 against r²SCAN": {"on_each_member's_sign": {"agree": 2, "disagree": 0, "too_close_to_tell": 3}, "on_each_pair's_order": {"agree": 9, "disagree": 0, "too_close_to_tell": 1}, "mean_difference": 0.03, "mean_absolute_difference_as_percent_of_the_mean_size": 8.4, "mean_absolute_difference_in_changes_between_members_as_percent_of_their_mean_size": 2.4}, "PBEsol against r²SCAN": {"on_each_member's_sign": {"agree": 2, "disagree": 0, "too_close_to_tell": 3}, "on_each_pair's_order": {"agree": 9, "disagree": 0, "too_close_to_tell": 1}, "mean_difference": 0.024, "mean_absolute_difference_as_percent_of_the_mean_size": 10.1, "mean_absolute_difference_in_changes_between_members_as_percent_of_their_mean_size": 9.8}}}]}